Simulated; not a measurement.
{"formula": "BaRhSi2", "space_group": "Cmcm", "property": "electric field gradients and quadrupole couplings", "method": {"name": "r²SCAN", "program": "dft", "known_error": "In our tests on 74 crystals, 83 quadrupole couplings of various elements lay typically 10% from the measured ones, and within 25% four times in five, though small ones can be far off."}, "notes": ["The gradients are for atoms at rest. Vzz is the tensor's principal value of largest size. A coupling is the size of eQVzz/h, for the isotope's tabulated quadrupole moment Q (Stone, IAEA, INDC(NDS)-0833, 2021)."], "caution": "Some of these results are doubtful; see the notes after them.", "structure": {"cell": {"a": 4.029, "b": 12.56, "c": 6.846}, "sites": [["Ba", "4c", 0, 0.0522, 0.25], ["Rh", "4c", 0, 0.7836, 0.25], ["Si", "8f", 0, 0.3146, 0.0569]], "relaxed_in": "r²SCAN", "starting_structure": "a guess, made by putting other elements into a known structure and scaling its cell"}, "values": {"sites": {"Ba": {"Vzz_1e21_V_per_m2": -13.0, "asymmetry": 0.62, "Vzz_axis": "along b (towards a neighbouring Rh)", "isotope": "137Ba", "quadrupole_coupling_size_MHz": 74.0, "highest_NQR_line_MHz": 39.3}, "Rh": {"Vzz_1e21_V_per_m2": 6.04, "asymmetry": 0.64}, "Si": {"Vzz_1e21_V_per_m2": 2.37, "asymmetry": 0.49}}}, "ground_state": {"method": "r²SCAN", "program": "dft", "energy_above_hull_meV_per_atom": 54, "magnetic_order": "none"}, "notes_on_the_results": {"notes": ["At Rh and Si, a coarser mesh of k-points may change the gradient by up to a quarter, or by 0.04 × 10²¹ V/m² where it is small.", "The remaining notes are on the crystal's structure and ground state.", "The crystal's relaxation moved far from the starting structure."]}, "run_times": {"this_property": ["r²SCAN single point with electric field gradients, 2 runs (8 atoms): 8 s (1,120 k-points) and 17 s (2,240 k-points) on 16 vCPUs (AMD EPYC)."]}}